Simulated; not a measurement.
{"formula": "Sn4AsTe7", "space_group": "P-3m1", "property": "electric field gradients and quadrupole couplings", "method": {"name": "r²SCAN+rVV10", "program": "dft", "known_error": "In our tests on 74 crystals, 83 quadrupole couplings of various elements lay typically 10% from the measured ones, and within 25% four times in five, though small ones can be far off."}, "notes": ["Spin–orbit coupling is left out, which can move the gradients at and beside Sn and Te. In our tests it moved some heavy elements' by next to nothing, and Bi's in Bi₂Se₃ by over half."], "caution": "Some of these results are doubtful; see the notes after them.", "values": {"sites": null}, "structure": {"cell": {"a": 4.219, "c": 24.16}, "sites": [["Sn", "2d", "1/3", "2/3", 0.1571], ["Sn", "2d", "1/3", "2/3", 0.4187], ["As", "1a", 0, 0, 0], ["Te", "1b", 0, 0, 0.5], ["Te", "2c", 0, 0, 0.2253], ["Te", "2d", "1/3", "2/3", 0.6502], ["Te", "2d", "1/3", "2/3", 0.9322]], "relaxed_in": "r²SCAN+rVV10", "starting_structure": "a guess, made by putting other elements into another crystal's structure, and relaxing or resizing it with learned potentials"}, "ground_state": {"method": "r²SCAN+rVV10", "program": "dft", "energy_above_hull_meV_per_atom": 8, "magnetic_order": "none"}, "notes_on_the_results": {"notes": ["The gradients are for atoms at rest. Vzz is the tensor's principal value of largest size, in 10²¹ V/m², and η its asymmetry. C_Q is the size of eQVzz/h, for ⁷⁵As, which has spin 3/2 and Q = +311 mb (Stone, IAEA, INDC(NDS)-0833, 2021). A site's number counts its element's sites in the structure's order. None is given as a value, since a gradient at As didn't settle.", "The gradient at As didn't settle, since its Vzz of about +0.07 changes by 0.26 on a coarser mesh of k-points.", "Vzz at other sites: Sn1 −1.51, Sn2 +0.40, Te1 +6.56, Te2 +2.09, Te3 −2.60, Te4 +0.26.", "At another element's site that isn't called unsure, a coarser mesh of k-points may change the gradient by up to a quarter, or by 0.04 × 10²¹ V/m² where it is small."]}, "run_times": {"this_property": ["r²SCAN+rVV10 single point with electric field gradients, 2 runs (12 atoms): 12 s (288 k-points) and 16 s (576 k-points) on 16 vCPUs (AMD EPYC)."]}}